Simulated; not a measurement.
{"step": "CH3NH2* → CH2NH2* + H*", "face": "NbSi₂(10-12)", "about": "Part of a network of reactions for the thermal atomic layer deposition of NbSi2 on itself. The slab was cut from the crystal at rev-vdW-DF2's lattice (a = 4.810, c = 6.607 Å), and is 7.6 Å thick, with its lowest 52% of atoms held and Si outermost. In rev-vdW-DF2 it had the lowest surface energy, by only 1 to 3%, of 24 endings of 6 low-index faces that aren't polar, each in its smallest cell, at chemical potentials midway between those of the film's equilibria with its two neighbouring solids. In rev-vdW-DF2's tests of this slab with Cl, CO and an adatom, a finer k-mesh than the energies' moved an energy of adsorption by up to 0.006 eV (0.5%), a wider cell (where the site was the same) by 0.01 eV (1.0%), and more held layers by 0.03 eV (2.5%), where the percentages are of those energies' mean size.", "method": "Plane-wave PAW DFT in our DFT code. rev-vdW-DF2 made the structures and vibrations, from starts that learned potentials proposed, and r²SCAN+rVV10, optB88-vdW and RPBE are single points on those structures. optB88-vdW is close kin to rev-vdW-DF2, so their agreement shows little, and RPBE has no dispersion, so it binds large fragments too weakly. A star marks what is adsorbed. Each fragment is alone in its cell on a clean face, where a film that grows is crowded and rough. Energies are electronic, with no zero-point energy unless they say so. The slab is Nb27Si60, with its lowest 45 atoms held, in a cell of 1.53 nm² by 25 Å, with a dipole correction. Its k-mesh is 2×2 shifted for structures and 3×3 shifted for energies, which are extrapolated from a Gaussian smearing of 0.2 eV. Each energy had a search for lower electronic states. rev-vdW-DF2's also tested for a magnet, and the other methods have spin only where it found one. Wavenumbers are with the slab held still, so by the reduced mass the stretch of a bond to one of its atoms is too low, by up to about half where that atom is much the lighter. Reactants and products are each at their lowest found, and apart, from runs that aren't among those timed here. Free molecules and solids were relaxed in rev-vdW-DF2 too, in cells and meshes of their own, and each method has one cutoff for them and the slab. Atoms count as bonded within 1.22 times the sum of their covalent radii plus 0.1 Å, and hollows of different stacking aren't told apart.", "search": "The learned potential PET-MAD began 18 scans and 40 guesses with the bonds half made, and refined the lowest, which it also tried at 24 other places. Another learned potential climbed from 32 copies of the lowest tops. DFT tried 4 of the lowest paths, and a lower one may exist. Moves between sites and conformers are taken to be faster than the step. One calculator jumped between all these structures, which is the likely cause of any warning on its trajectory's energy.", "known_errors": ["Against 15 barriers of small molecules on Ru, Rh, Ir and NiAl, derived from measurements (three are those of functionals that match molecular beams, one of them RPBE), the mean absolute error was 0.41 eV (46% of the mean size) in rev-vdW-DF2, 0.50 (55%) in r²SCAN+rVV10, 0.35 (39%) in optB88-vdW and 0.16 (18%) in RPBE. On average rev-vdW-DF2 put the 7 from the gas 0.56 eV (77%) too low, the 5 splittings on the surface 0.29 eV (31%) too low and the 3 recombinations 0.28 eV (22%) too high. In rev-vdW-DF2, 29 differences between them of over 0.2 eV (0.87 on average) were 58% off, and 86% had the right sign. So rev-vdW-DF2 missed our pass mark (0.2 eV and 25%, with differences under 50% off and 85% right in sign). RPBE met it. Trends between faces are barely tested. No measured case had a halogen, a precursor or a large ligand, or was on Mo or a silicide.", "A random 162 steps were searched again on PET-MAD alone, about three times as hard and from another seed. In rev-vdW-DF2 its top was over 0.1 eV lower (about 14% of a typical barrier) in 24, and that much higher in 11. Only 10 of the lower ones were converged saddles that lead to the products, and those were at most 0.5 eV lower.", "As a test of the program alone, VASP made r²SCAN+rVV10 single points on the same structures for 1099 steps of smaller fragments without spin. Its barriers differed from our DFT code's by a mean 0.004 eV (0.6% of their mean size), and by at most 0.03."], "outcome": "The top is a saddle that was converged on DFT's forces, with a negative curvature along its mode. DFT relaxations from its two sides gave the structures before and after it. Those could stop at 0.05 eV/Å, so either may be a shelf and no true minimum.", "top_above_the_reactants_eV": {"rev-vdW-DF2": 1.3, "r²SCAN+rVV10": 1.52, "optB88-vdW": 1.44, "RPBE": 1.59, "range": "0.29 eV, 20% of their mean size (0.22 eV without RPBE)"}, "top_above_the_free_molecule_eV": {"rev-vdW-DF2": 0.26, "r²SCAN+rVV10": 0.24, "optB88-vdW": 0.37, "RPBE": 1.17, "range": "0.93 eV, 182% of their mean size (0.13 eV without RPBE)", "signs": "agree"}, "reaction_energy_eV": {"rev-vdW-DF2": -0.32, "r²SCAN+rVV10": -0.27, "optB88-vdW": -0.28, "RPBE": -0.06, "range": "0.26 eV, 112% of their mean size (0.05 eV without RPBE)", "signs": "agree"}, "rates": {"about": "By transition-state theory, at kT/h over the highest in free energy of the top and the two sides, with no tunnelling, diffusion or count of equivalent paths. Where two fragments meet, a constant is per site, and is to be multiplied by both coverages. The adsorbate's atoms vibrate harmonically on a rigid slab, with imaginary modes and those under 50 cm⁻¹ raised to that, which understates the entropy of what is loosely bound.", "°C": [200, 300, 400], "forward": {"rev-vdW-DF2_zero_point_change_to_the_top_eV": -0.19, "rev-vdW-DF2_prefactor_over_the_top_at_300_°C_per_s": "1.3e+12", "log10_rate_constant_per_s": {"rev-vdW-DF2": [0.2, 2.3, 3.8], "r²SCAN+rVV10": [-2.0, 0.5, 2.2], "optB88-vdW": [-1.2, 1.1, 2.8], "RPBE": [-2.9, -0.2, 1.6], "range": [3.1, 2.5, 2.2], "range_without_RPBE": [2.2, 1.8, 1.6]}}, "backward": {"rev-vdW-DF2_zero_point_change_to_the_top_eV": -0.06, "rev-vdW-DF2_prefactor_over_the_top_at_300_°C_per_s": "1.2e+13", "log10_rate_constant_per_s": {"rev-vdW-DF2": [-3.7, -0.7, 1.4], "r²SCAN+rVV10": [-5.3, -2.1, 0.2], "optB88-vdW": [-4.7, -1.5, 0.7], "RPBE": [-4.0, -0.9, 1.2], "range": [1.6, 1.4, 1.2], "range_without_RPBE": [1.6, 1.4, 1.2]}}, "from_the_gas": {"about": "Of an ideal gas that is trapped at every collision, and then either leaves or takes this step, on 15 sites a nm².", "collisions_per_site_and_s_at_10_Pa": [14000.0, 13000.0, 12000.0], "log10_chance_per_collision": {"rev-vdW-DF2": [-6.6, -6.2, -5.9], "r²SCAN+rVV10": [-6.4, -6.1, -5.8], "optB88-vdW": [-7.8, -7.2, -6.7], "RPBE": [-16.3, -14.2, -12.7], "range": [9.9, 8.1, 6.9], "range_without_RPBE": [1.4, 1.1, 0.9]}}}, "in_rev-vdW-DF2": {"apart": {"CH3NH2*": "N to 1 Nb", "CH2NH2*": "C to 1 Si; N to 1 Nb", "H*": "H to 1 Nb and 1 Si"}, "along_the_path": {"before": {"eV_against_the_top_on_the_structures_mesh": -1.25, "parting_C1–H2_Å": 1.1, "bonded": "N to 1 Si"}, "top": {"eV_against_the_top_on_the_structures_mesh": 0.0, "parting_C1–H2_Å": 1.57, "bonded": "C to 1 Nb; H to 2 Nb; N to 1 Si"}, "after": {"eV_against_the_top_on_the_structures_mesh": -0.44, "parting_C1–H2_Å": 2.33, "bonded": "C to 1 Nb; H to 2 Nb; N to 1 Si"}}, "at_the_top": {"bonds_to_the_slab_Å": {"C1–Nb(s)": [2.48], "H2–Nb(s)": [1.89, 2.23], "N5–Si(s)": [1.94]}, "own_bonds_Å": {"C1–H3": 1.1, "C1–H4": 1.1, "C1–N5": 1.5, "N5–H6": 1.03, "N5–H7": 1.04}, "bader_charge_e": -0.52, "bader_charges_e": {"C1": 0.01, "H2": -0.17, "H3": 0.04, "H4": 0.05, "N5": -1.23, "H6": 0.39, "H7": 0.39}, "work_function_eV": {"clean": 4.98, "with_it": 4.33}, "d_band_centre_of_the_bonded_atoms_when_clean_eV": 0.6, "largest_move_of_a_slab_atom_Å": 0.23, "wavenumbers_cm-1": "1081i 128 182 203 333 409 583 650 702 912 1030 1090 1140 1254 1387 1520 1533 2967 3026 3193 3311", "structure_Å": "C1 0.00 0.00 1.14; H2 -0.82 0.18 -0.19; H3 -0.93 0.40 1.56; H4 0.25 -0.93 1.68; N5 1.08 1.03 1.31; H6 0.87 1.75 2.01; H7 1.96 0.56 1.58; Nb(s) 0.40 -0.92 -1.13; Nb(s) -2.58 0.24 -1.56; Si(s) 1.42 1.69 -0.48"}}, "notes": ["No barrier was sought between the gas and its adsorbed state."], "doubts": ["Some of these results are doubtful; see the notes after them."], "notes_on_the_results": {"doubts": ["CH3NH2* moves an atom of the slab by 0.86 Å, so it doesn't simply lie on the face as that was cut."]}, "run_times": ["a search for a fragment's poses with the learned potential PET-MAD (94 atoms): 160 s on 16 vCPUs (AMD EPYC).", "a search for a step's saddles with the learned potential PET-MAD (94 atoms): 852 s on 16 vCPUs (Intel Xeon).", "rev-vdW-DF2 search for a saddle and its ends in our DFT code, with the learned potential PET-MAD choosing the steps, 2 runs (94 atoms): 446 to 1,112 s each on 16 vCPUs (AMD EPYC).", "rev-vdW-DF2 relaxation of a slab in our DFT code (87 atoms): 33 s on 16 vCPUs (AMD EPYC).", "rev-vdW-DF2 single point on a slab in our DFT code, with a search for lower electronic states, 3 runs (87 to 94 atoms): 16 to 309 s each on 16 vCPUs (AMD EPYC).", "r²SCAN+rVV10 single point on a slab in our DFT code, with a search for lower electronic states, 2 runs (87 to 94 atoms): 89 to 146 s each on 16 vCPUs (AMD EPYC).", "optB88-vdW single point on a slab in our DFT code, with a search for lower electronic states, 2 runs (87 to 94 atoms): 48 to 80 s each on 16 vCPUs (AMD EPYC, Intel Xeon).", "RPBE single point on a slab in our DFT code, with a search for lower electronic states, 2 runs (87 to 94 atoms): 24 to 183 s each on 16 vCPUs (AMD EPYC, Intel Xeon).", "searches for saddles and their ends with a learned potential, and not DFT (94 atoms): 25 s on one shared H100.", "rev-vdW-DF2 force constants of an adsorbate by finite differences in our DFT code, 2 runs (94 atoms): 405 to 490 s each on 16 vCPUs (AMD EPYC, Intel Xeon)."]}